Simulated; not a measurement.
{"material": "amorphous SiO₂/largely crystalline HfO₂ with an oxide layer of 50% Dy and 50% Pr", "family": "dipole layers between amorphous silica and largely crystalline hafnia", "design": {"dopant": "Pr", "codopant": "Dy", "share": 50}, "added_cations_1e14_per_cm2": {"Dy": 3.63, "Pr": 3.63}, "method": "Learned potentials made this structure. NEP89 quenched the two films, and PET-MAD relaxed them, and then, with every mass set to 25 u, melted the middle of the stack at 5000 K, held it at 3200 K for 4.5 ps, cooled it to 1400 K in 9 ps and then to 100 K, and relaxed it. r²SCAN in our DFT code at 500 eV (PAW, Γ point, dipole correction) then relaxed it for up to 12 steps, towards 0.12 eV/Å. Atoms tagged 0 stayed where the potentials put them, and those tagged 2 moved as one body. The undoped stacks' and crystalline oxides' values were calculated beforehand in our DFT code, with the same PAW files. A threshold shift is the vacuum step of a blank, which is the same stack with a layer of HfO₂, less this stack's. The learned potential is poor for open 4f shells, so it melted Y in place of Dy, and only the DFT relaxation tells the two apart. There Dy is trivalent, with its 4f electrons held in the core, so their levels are left out of the gap. The learned potential is poor for open 4f shells, so it melted La in place of Pr, and only the DFT relaxation tells the two apart. There Pr is trivalent, with its 4f electrons held in the core, so their levels are left out of the gap.", "check_against_measurements": "This method missed its check: for six elements, differences between mean shifts were 0.32 V off, where 0.25 was allowed and predicting no change gives 0.44. That supports a large change's direction, and not its size. The other quantities are unchecked. Measured with Dy alone, in other stacks: about −0.25 V from a 1 nm cap, of which an unknown share reached the interface (Van Elshocht et al., Journal of Vacuum Science and Technology B 27, 209, 2009). No measured shift was compared for Pr.", "limits": "There is no silicon channel, gate metal or fixed charge, and the layer was put at the interface by hand. The potentials have no explicit long-range electrostatics. PET-MAD's energies favour large dipoles more than r²SCAN's do, so it probably exaggerates differences between layers. The slab's free faces can set its gap. The melt's height is fixed by an assumed volume for each oxide, which the added thickness mostly repeats.", "note": "This is one small glass. Its step scatters from glass to glass by 0.6 to 1.2 V, depending on the layer, so only the mean of many is a prediction. A state's shares are as our DFT code divides it among the atoms, and another division would give other shares.", "caution": "Some of these results are doubtful; see the notes after them.", "zero_of_the_shifts": "The blank only adds HfO₂ to HfO₂, which should shift nothing, yet its vacuum step lies 0.26 ± 0.05 V from that of the stack with no layer, for an unknown cause. So the zero of these shifts is unsure by about that much, and those from the blank were mostly more negative than the measured ones.", "threshold_shift_of_all_cells_V": {"mean": -0.549, "standard_error": 0.068, "cells": 128, "mean_from_the_stack_with_no_layer": -0.284}, "r2SCAN": {"vacuum_step_hafnia_less_silica_eV": -0.737, "slab_gap_eV": 4.169, "highest_filled_state_shares": {"O": 0.95, "Si": 0.0, "Hf": 0.03, "Pr": 0.01, "Dy": 0.0}, "lowest_empty_state_shares": {"O": 0.52, "Si": 0.01, "Hf": 0.38, "Pr": 0.07, "Dy": 0.02}, "threshold_shift_V": -0.147, "largest_force_left_eV_per_angstrom": 0.086, "dopants": {"Dy": {"effective_coordination_number": 5.46, "oxygen_bond_angstrom": 2.261, "share_of_its_oxygens_on_Si": 0.18, "share_of_its_oxygens_on_Hf": 0.86}, "Pr": {"effective_coordination_number": 5.87, "oxygen_bond_angstrom": 2.453, "share_of_its_oxygens_on_Si": 0.26, "share_of_its_oxygens_on_Hf": 0.83}}, "Si_O_Si_bridges": 44, "oxygens_on_one_Si": 8, "O_O_bonds": 0}, "structure_from_the_learned_potentials": {"cell_angstrom": [10.5, 10.5, 29.0], "elements": "O Si O O O O Si O O O Si O O Si O O Si Si Si O O Si O O O Si Si O Si O O O Si O O Si Si O O Si O Si O Si O O O O Si Si O O Si O O Si O O Si O O O O O O O Si O O O Si O O O Hf O O O O O Hf O O Hf O O Hf O O O Hf O O O Hf O O O Hf O Hf O O O O O O O O O O O Hf O O Hf Hf Hf O O Hf O O Hf Hf Hf Hf Hf Hf Hf O O O Hf Hf Hf O O O O O O Hf O O O Pr Pr O Dy O Dy O O Pr Dy Dy O O O O Pr O O", "tags": "01001000101100110111010010110011010010011000100000010010000101110110111111221222111211221221211221211122211212222211212222212122211111112111121211111111111111111111", "positions_angstrom": [[7.891, 5.193, 6.252], [1.661, 0.923, 11.79], [6.822, 0.282, 7.981], [1.609, 0.13, 7.932], [1.7, 1.536, 10.269], [0.536, 1.276, 5.81], [8.693, 3.921, 6.916], [8.406, 7.182, 7.953], [9.124, 7.494, 13.964], [0.491, 7.145, 7.845], [8.753, 4.96, 9.919], [7.731, 1.802, 9.822], [2.058, 3.404, 5.302], [9.74, 7.282, 8.891], [9.886, 6.079, 9.952], [1.251, 1.939, 12.979], [4.563, 2.6, 8.19], [6.091, 8.78, 12.808], [10.464, 6.668, 13.529], [7.398, 5.821, 10.217], [5.439, 8.671, 7.685], [0.894, 8.616, 11.134], [3.94, 5.146, 5.163], [1.858, 6.798, 5.572], [3.124, 5.297, 10.13], [4.308, 0.776, 5.861], [6.554, 7.236, 10.336], [0.722, 10.07, 11.839], [6.03, 9.64, 8.835], [7.02, 7.79, 5.779], [4.998, 7.203, 9.82], [2.469, 8.69, 10.587], [7.302, 1.797, 8.247], [10.274, 8.493, 9.912], [4.41, 7.724, 5.417], [0.564, 7.515, 6.249], [9.23, 2.085, 10.36], [9.622, 7.086, 5.621], [4.414, 2.258, 5.113], [4.318, 4.107, 10.374], [3.223, 0.395, 11.896], [1.221, 1.483, 8.734], [6.127, 2.892, 8.288], [3.434, 6.524, 5.899], [6.741, 7.503, 11.928], [3.928, 3.719, 7.236], [5.436, 10.142, 5.504], [4.317, 1.161, 7.453], [8.194, 6.815, 6.372], [3.628, 3.622, 5.647], [8.135, 2.38, 6.963], [0.717, 7.466, 12.297], [0.884, 2.815, 6.231], [3.536, 6.479, 7.509], [10.094, 1.604, 9.069], [1.424, 10.497, 6.31], [8.848, 4.271, 8.476], [2.868, 0.084, 5.574], [5.616, 8.594, 6.068], [9.274, 3.706, 10.823], [0.703, 9.109, 5.991], [7.061, 8.663, 9.68], [5.037, 3.769, 11.741], [4.826, 10.064, 9.885], [10.112, 3.799, 6.142], [3.908, 2.676, 9.654], [4.108, 6.066, 9.009], [1.507, 2.741, 7.747], [5.2, 4.863, 9.162], [9.397, 1.499, 11.82], [3.773, 9.581, 11.079], [6.59, 10.123, 15.99], [5.257, 2.151, 14.48], [10.198, 8.64, 20.118], [10.137, 0.696, 22.358], [8.389, 10.079, 22.071], [10.175, 1.022, 20.064], [6.637, 9.757, 23.883], [8.388, 7.356, 21.879], [8.385, 2.106, 21.871], [8.801, 2.398, 16.268], [3.022, 3.343, 19.49], [9.236, 0.545, 16.934], [4.886, 8.61, 23.46], [10.177, 6.065, 20.248], [7.736, 3.632, 13.078], [1.386, 8.612, 23.464], [1.385, 4.833, 22.073], [0.768, 9.718, 15.216], [4.886, 10.08, 22.068], [8.386, 3.357, 23.457], [9.996, 5.142, 13.207], [8.387, 4.831, 22.071], [10.48, 3.083, 15.154], [8.538, 7.209, 19.685], [3.138, 2.064, 23.827], [3.141, 7.316, 23.836], [3.027, 8.487, 19.78], [6.636, 5.945, 22.362], [3.129, 0.837, 20.22], [1.49, 8.152, 16.087], [8.271, 5.618, 18.399], [4.884, 4.832, 22.072], [6.633, 7.317, 23.831], [6.635, 2.065, 23.825], [3.035, 6.014, 20.169], [9.862, 3.145, 17.937], [4.882, 7.357, 21.876], [5.272, 8.671, 18.448], [4.884, 2.106, 21.871], [10.133, 2.063, 23.83], [1.386, 10.081, 22.07], [3.136, 0.696, 22.356], [1.383, 7.359, 21.881], [4.772, 1.295, 18.115], [9.979, 9.989, 18.547], [8.388, 8.609, 23.462], [3.01, 4.934, 18.281], [3.135, 9.758, 23.884], [1.383, 2.108, 21.874], [4.885, 3.357, 23.457], [10.138, 9.756, 23.887], [10.134, 7.314, 23.839], [1.303, 7.442, 19.73], [10.136, 5.947, 22.365], [1.566, 1.911, 19.652], [1.384, 3.359, 23.459], [6.638, 0.694, 22.356], [3.135, 5.947, 22.364], [5.481, 1.214, 16.173], [8.51, 8.625, 18.257], [6.197, 3.767, 19.203], [6.678, 1.251, 20.26], [6.823, 4.811, 17.363], [4.764, 7.255, 19.708], [5.036, 2.261, 19.774], [6.635, 4.505, 23.885], [6.891, 2.706, 16.897], [1.436, 6.212, 17.961], [8.426, 4.551, 15.954], [6.249, 6.056, 15.941], [10.136, 4.504, 23.887], [9.655, 3.016, 13.217], [3.134, 4.505, 23.887], [8.585, 1.578, 14.395], [3.372, 8.208, 16.357], [1.796, 1.462, 15.481], [8.554, 9.794, 14.712], [3.653, 0.371, 16.061], [6.253, 2.093, 12.682], [1.482, 0.845, 18.022], [0.162, 4.815, 16.63], [0.999, 8.761, 17.939], [6.806, 10.223, 12.778], [7.428, 5.773, 13.942], [3.406, 10.011, 18.243], [5.529, 8.098, 16.34], [4.791, 5.849, 18.108], [6.637, 6.596, 20.263], [6.295, 8.107, 14.254], [4.575, 8.785, 12.233], [8.364, 3.024, 19.772], [2.187, 3.861, 16.821], [0.84, 6.568, 14.956]]}, "structure_after_r2SCAN": {"cell_angstrom": [10.5, 10.5, 29.0], "elements": "O Si O O O O Si O O O Si O O Si O O Si Si Si O O Si O O O Si Si O Si O O O Si O O Si Si O O Si O Si O Si O O O O Si Si O O Si O O Si O O Si O O O O O O O Si O O O Si O O O Hf O O O O O Hf O O Hf O O Hf O O O Hf O O O Hf O O O Hf O Hf O O O O O O O O O O O Hf O O Hf Hf Hf O O Hf O O Hf Hf Hf Hf Hf Hf Hf O O O Hf Hf Hf O O O O O O Hf O O O Pr Pr O Dy O Dy O O Pr Dy Dy O O O O Pr O O", "tags": "01001000101100110111010010110011010010011000100000010010000101110110111111221222111211221221211221211122211212222211212222212122211111112111121211111111111111111111", "positions_angstrom": [[7.891, 5.193, 6.252], [1.666, 0.982, 11.749], [6.822, 0.282, 7.981], [1.609, 0.13, 7.932], [1.699, 1.632, 10.251], [0.536, 1.276, 5.81], [8.693, 3.921, 6.916], [8.406, 7.182, 7.953], [9.056, 7.7, 13.807], [0.491, 7.145, 7.845], [8.763, 4.967, 9.917], [7.74, 1.834, 9.81], [2.058, 3.404, 5.302], [9.74, 7.282, 8.891], [9.892, 6.088, 9.952], [1.258, 2.003, 12.92], [4.563, 2.6, 8.19], [6.077, 8.888, 12.726], [10.372, 6.83, 13.4], [7.406, 5.834, 10.217], [5.439, 8.671, 7.685], [0.887, 8.693, 11.046], [3.94, 5.146, 5.163], [1.858, 6.798, 5.572], [3.1, 5.312, 10.099], [4.308, 0.776, 5.861], [6.547, 7.244, 10.307], [0.712, 10.148, 11.735], [6.03, 9.64, 8.835], [7.02, 7.79, 5.779], [4.993, 7.211, 9.799], [2.462, 8.751, 10.504], [7.302, 1.797, 8.247], [10.244, 8.537, 9.854], [4.41, 7.724, 5.417], [0.564, 7.515, 6.249], [9.243, 2.068, 10.338], [9.622, 7.086, 5.621], [4.414, 2.258, 5.113], [4.282, 4.121, 10.361], [3.215, 0.438, 11.845], [1.221, 1.483, 8.734], [6.127, 2.892, 8.288], [3.434, 6.524, 5.899], [6.707, 7.564, 11.889], [3.928, 3.719, 7.236], [5.436, 10.142, 5.504], [4.317, 1.161, 7.453], [8.194, 6.815, 6.372], [3.628, 3.622, 5.647], [8.135, 2.38, 6.963], [0.714, 7.547, 12.192], [0.884, 2.815, 6.231], [3.536, 6.479, 7.509], [10.089, 1.553, 9.049], [1.424, 10.497, 6.31], [8.848, 4.271, 8.476], [2.868, 0.084, 5.574], [5.616, 8.594, 6.068], [9.349, 3.703, 10.776], [0.703, 9.109, 5.991], [7.07, 8.665, 9.656], [4.975, 3.798, 11.733], [4.829, 10.089, 9.862], [10.112, 3.799, 6.142], [3.903, 2.684, 9.644], [4.1, 6.071, 9.004], [1.507, 2.741, 7.747], [5.19, 4.868, 9.156], [9.37, 1.532, 11.817], [3.757, 9.623, 11.038], [6.425, 10.293, 15.871], [5.319, 2.474, 14.463], [9.954, 8.979, 19.877], [9.898, 1.081, 22.086], [8.15, 10.465, 21.799], [9.935, 1.345, 19.803], [6.398, 10.143, 23.61], [8.149, 7.741, 21.606], [8.146, 2.492, 21.599], [8.696, 2.622, 16.113], [2.768, 3.741, 19.232], [9.08, 0.761, 16.703], [4.647, 8.995, 23.188], [9.984, 6.413, 19.966], [7.675, 3.842, 12.843], [1.146, 8.997, 23.191], [1.146, 5.218, 21.801], [0.573, 9.885, 15.11], [4.647, 10.466, 21.796], [8.147, 3.742, 23.185], [9.862, 5.322, 13.079], [8.148, 5.216, 21.799], [10.366, 3.275, 14.991], [8.341, 7.502, 19.39], [2.898, 2.45, 23.555], [2.902, 7.701, 23.564], [2.837, 8.851, 19.618], [6.397, 6.33, 22.09], [2.848, 1.255, 19.942], [1.322, 8.304, 15.979], [8.041, 5.822, 18.207], [4.645, 5.218, 21.8], [6.394, 7.702, 23.558], [6.396, 2.45, 23.553], [2.807, 6.378, 19.89], [9.813, 3.387, 17.804], [4.643, 7.742, 21.604], [5.064, 9.067, 18.224], [4.645, 2.492, 21.599], [9.894, 2.449, 23.558], [1.147, 10.467, 21.798], [2.897, 1.081, 22.084], [1.144, 7.744, 21.609], [4.514, 1.645, 17.897], [9.854, 10.283, 18.316], [8.149, 8.994, 23.19], [2.842, 5.329, 18.019], [2.896, 10.143, 23.611], [1.144, 2.494, 21.601], [4.646, 3.742, 23.185], [9.899, 10.141, 23.614], [9.894, 7.699, 23.567], [1.111, 7.802, 19.497], [9.897, 6.332, 22.093], [1.259, 2.338, 19.337], [1.145, 3.745, 23.187], [6.399, 1.079, 22.083], [2.896, 6.333, 22.092], [5.37, 1.407, 16.072], [8.478, 8.788, 17.844], [5.833, 4.155, 18.926], [6.4, 1.629, 19.984], [6.635, 5.02, 17.121], [4.557, 7.644, 19.464], [4.717, 2.641, 19.533], [6.396, 4.891, 23.613], [6.867, 2.876, 16.929], [1.243, 6.595, 17.657], [8.277, 4.737, 15.765], [6.02, 6.175, 15.674], [9.896, 4.89, 23.615], [9.543, 3.181, 13.076], [2.895, 4.891, 23.615], [8.369, 1.816, 14.256], [3.192, 8.429, 16.104], [1.611, 1.578, 15.297], [8.407, 9.95, 14.669], [3.555, 0.582, 15.843], [6.272, 2.211, 12.666], [1.25, 1.183, 17.759], [0.039, 5.048, 16.399], [0.955, 9.138, 17.802], [6.753, 10.342, 12.641], [7.38, 5.963, 13.803], [3.172, 10.356, 18.057], [5.33, 8.253, 16.186], [4.584, 6.321, 17.815], [6.425, 6.978, 19.988], [6.338, 8.29, 14.188], [4.544, 8.822, 12.199], [8.047, 3.295, 19.461], [2.053, 4.202, 16.6], [0.731, 6.721, 14.816]]}, "notes_on_the_results": {"known_limit": "Where our DFT code holds a lanthanide's 4f shell in the core, it uses pslibrary's PAW files with an added f projector. That projector was set by agreement with VASP, so a repeat in VASP isn't wholly independent. "}, "run_times": ["melt and quench of 2 cells with the learned potential PET-MAD, 64 runs (164 atoms): 3,172 to 6,674 s each on 4 vCPUs (AMD EPYC, Intel Xeon).", "r²SCAN relaxation in our DFT code, 128 runs (164 atoms): 151 to 1,107 s each on 16 vCPUs (AMD EPYC, Intel Xeon).", "HSE06 single point in our DFT code, 4 runs (164 atoms): 592 to 872 s each on 16 vCPUs (AMD EPYC, Intel Xeon)."]}